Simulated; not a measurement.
{"formula": "Ag2MnGeS4", "space_group": "I-42m", "property": "magnetic ordering temperature, exchange couplings and magnons", "method": {"name": "r²SCAN fit to collinear orders' energies, with a classical Monte Carlo", "program": "The DFT code and UppASD 6.0.2", "known_error": "On insulators in our tests, it came within a quarter of the measured ordering temperature for 8 of 17, and was mostly too high."}, "notes": ["The couplings are from the energies of collinear orders, with the relaxed crystal held. 12 runs were made, in cells of up to 32 atoms. The k-meshes have 18 to 36 points.", "The Curie–Weiss temperature is much rougher than an ordering temperature, and can have the wrong sign where couplings compete.", "A coupling's neighbours are the number of such pairs that an atom of its first site has, on average.", "With the same couplings, quantum spins S would have mean-field and Curie–Weiss temperatures (S + 1)/S times as large as these classical ones.", "For Cr, Mn, Fe and Ni, r²SCAN's couplings are about 1.2 to 2.2 times too strong (judging by Alaei et al., arXiv:2504.15764). Classical spins order too low, which partly hides that in the temperature.", "The remaining notes are on the crystal's structure and ground state.", "r²SCAN can choose the wrong magnetic order, or give one to a crystal that really has none."], "caution": "Some of these results are doubtful; see the notes after them.", "structure": {"cell": {"a": 5.475, "c": 11.79}, "sites": [["Ag", "4d", 0, 0.5, 0.25], ["Mn", "2a", 0, 0, 0], ["Ge", "2b", 0, 0, 0.5], ["S", "8i", 0.2346, 0.2346, 0.3892]], "relaxed_in": "r²SCAN", "starting_structure": "a calculated one from the Alexandria database"}, "values": {"neel_temperature_K": 14, "mean_field_temperature_K": 31, "curie_weiss_temperature_K": -47, "model_keeps_the_order": true, "magnon_bandwidth_meV": 4.1, "fastest_magnon_speed_km_per_s": 3.4, "mean_spins_with_what_they_induce_μB": {"Mn": 5.0}, "chief_couplings": [{"pair": "Mn–Mn", "distance_Å": 5.47, "neighbours": 4, "spins": "half opposed", "J_meV": -1.0}, {"pair": "Mn–Mn", "distance_Å": 7.74, "neighbours": 4, "spins": "opposed", "J_meV": -2.03}]}, "ground_state": {"method": "r²SCAN", "program": "dft", "energy_above_hull_meV_per_atom": 22, "magnetic_order": "antiferromagnetic"}, "notes_on_the_results": {"notes": ["They are fitted to E = −Σ J e·e over pairs of unit vectors, so a positive J favours parallel spins. There are 3 couplings, out to 7.7 Å, which take in those of longer bonds. Of the couplings, 1 is too small to tell from none, and taken as none. The fit misses the energies by 0.22 meV per spin, where those energies span 10 meV per spin. So large a misfit could hide weak couplings that matter, so the results are rough.", "All of one atom's couplings add up to: Mn +8.13 meV. In such a sum each counts as positive where it favours this order. In the model, parallel spins lie 10 meV per spin above this order, with the structure held.", "In the model this order is stable against every small turn, so no spiral, canting or other order lies lower.", "In one direction its order has next to no stiffness, since its layers or chains are hardly coupled or since couplings cancel, and a lone layer or chain of such spins never quite orders. So the Monte Carlo's figure is only an estimate: the temperature at which the order spreads across the finite sample that was simulated, or across one of its layers. Whether and where the real crystal orders would depend on its anisotropy and on quantum fluctuations, which are left out.", "The magnons are from linear spin-wave theory without anisotropy. The long waves' speed in the slowest direction couldn't be settled.", "The remaining notes are on the crystal's structure and ground state.", "The crystal lies 22 meV per atom above another structure of this formula, one built by analogy with a form of Li₂MnGeS₄, in space group Pna2_1.", "Without a U, the gap in r²SCAN of a compound with moments on an open d shell can be several times too narrow."]}, "run_times": {"this_property": ["r²SCAN single point, 6 runs (16 atoms, spin-polarised): from 17 s (32 k-points) to 24 s (30 k-points) on 4 vCPUs (AMD EPYC), summing to 2.0 min.", "r²SCAN single point, 6 runs (32 atoms, spin-polarised): from 17 s to 29 s (both of those: 3×3×3 k-mesh) on 16 vCPUs (AMD EPYC), summing to 2.4 min.", "UppASD, classical Heisenberg Monte Carlo temperature scan with the model's ground state and spin waves (2 spins and 8 couplings per cell, supercells of some thousands of spins): 43 s on 16 vCPUs (AMD EPYC).", "Together these used 58 vCPU-minutes."]}}